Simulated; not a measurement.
{"material": "amorphous Sr₀.₆La₀.₄O₀.₈₇N₀.₂₂ on GaN", "family": "amorphous insulators on GaN and silicon carbide", "design": {"channel": "GaN", "host": "Sr", "guest": "La", "share": 0.4, "nitrogen": 0.2}, "what": "one periodic stack of amorphous Sr₀.₆La₀.₄O₀.₈₇N₀.₂₂ and GaN(0001), with two interfaces", "formula": "Ga120La20Sr30H18N132O51", "method": "Quenched from the melt with the learned potential PET-MAD, and partly relaxed in r²SCAN with the channel's inner planes held. The barriers use this stack's line-up, HSE06 edges for the channel, and dielectric-dependent PBE0 edges for the vibrating glass. The channel is two mirrored halves, whose backs are capped with hydrogen and face each other across a gap.", "check_against_measurements": {"summary": "Barriers for holes were compared with 18 photoemission values from three groups, mostly of simple oxides on GaN. A change of insulator within one group's values was 0.63 eV off, against 1.03 eV for predicting no change, but among the metal oxides alone it was hardly better than predicting no change. Barriers for electrons failed the same check (1.6 eV off, no better than no change), and oxynitrides, the interface's own dipole and the other properties are unchecked.", "properties": {"barrier for holes": {"bar": "missed, with an error in a change of 0.63 eV, where 0.5 was allowed and predicting no change gives 1.03", "least_change_taken_as_resolved": "0.65 eV"}}, "failed": {"barrier for electrons": "an error in a change of 1.63 eV, against a bar of 0.50 and 1.60 for predicting no change"}}, "known_limit": "Against 12 measured cases on GaN and SiC, ten of this method's conduction edges were within about 0.8 eV, as often high as low. MgO's was about 3 eV too low, and that of an oxide of Al and Ti 1.5 eV too high. So a change in the barrier for electrons between insulators was no better than predicting none.", "caveats": ["By our own rule, a cell is partly crystallised if its cations' strongest Bragg peak is over half a perfect crystal's. Glassy ones have 0.15 to 0.4 of it, and some lie between.", "The hybrid's gaps of these glasses can miss those of real films by about 2 eV either way. Silica's is 9.9 eV against a measured 8.9 (Afanas'ev and Stesmans, 2000), and MgO's barriers on GaN are 2.3 eV for holes and 0.1 for electrons, against a measured 1.2 and 2.8 (Supardan and colleagues, 2019)."], "quench_ps": 13.8, "partly_crystallised": false, "strongest_bragg_peak_of_the_cations": 0.314, "barriers_ev": {"electrons": -0.149, "holes": -0.572}, "r2scan_gap_at_one_k_point_ev": 0.83, "largest_force_left_ev_angstrom": 1.451, "structure_from_learned_potential": {"lattice_angstrom": [[9.567, 5.524, 0.0], [-9.567, 5.524, 0.0], [0.0, 0.0, 53.288]], "sites_fractional": [["Ga", 0.9988, 0.4931, 0.5193], ["Ga", 0.1823, 0.8236, 0.5288], ["Ga", 0.0021, 0.992, 0.5203], ["Ga", 0.1953, 0.3474, 0.5334], ["Ga", 0.3342, 0.6897, 0.5262], ["Ga", 0.3494, 0.1663, 0.5265], ["Ga", 0.518, 0.5093, 0.5272], ["Ga", 0.6634, 0.8325, 0.5281], ["Ga", 0.4977, 0.0156, 0.5274], ["Ga", 0.6462, 0.3298, 0.5311], ["Ga", 0.8096, 0.6418, 0.5283], ["Ga", 0.8483, 0.1718, 0.529], ["N", 0.1605, 0.6599, 0.5116], ["N", 0.3261, 0.9937, 0.5128], ["N", 0.1727, 0.1656, 0.5176], ["N", 0.3468, 0.5183, 0.5173], ["N", 0.5079, 0.8488, 0.5147], ["N", 0.4959, 0.3382, 0.5125], ["N", 0.6719, 0.6775, 0.513], ["N", 0.836, 0.9985, 0.5153], ["N", 0.679, 0.1744, 0.5168], ["N", 0.829, 0.4894, 0.515], ["N", 0.9991, 0.8186, 0.52], ["N", 0.0172, 0.3343, 0.5161], ["Ga", 0.1676, 0.6672, 0.476], ["Ga", 0.3331, 0.9994, 0.4772], ["Ga", 0.1707, 0.17, 0.4784], ["Ga", 0.3356, 0.5027, 0.4794], ["Ga", 0.5017, 0.836, 0.4782], ["Ga", 0.5003, 0.3344, 0.4771], ["Ga", 0.6662, 0.668, 0.4774], ["Ga", 0.8304, 0.9992, 0.4778], ["Ga", 0.6683, 0.1683, 0.4794], ["Ga", 0.8302, 0.4977, 0.4777], ["Ga", 0.0, 0.8287, 0.4781], ["Ga", 0.0024, 0.3308, 0.4781], ["N", 0.0, 0.5, 0.4658], ["N", 0.1667, 0.8333, 0.4658], ["N", 0.0, 0.0, 0.4658], ["N", 0.1667, 0.3333, 0.4658], ["N", 0.3333, 0.6667, 0.4658], ["N", 0.3333, 0.1667, 0.4658], ["N", 0.5, 0.5, 0.4658], ["N", 0.6667, 0.8333, 0.4658], ["N", 0.5, 0.0, 0.4658], ["N", 0.6667, 0.3333, 0.4658], ["N", 0.8333, 0.6667, 0.4658], ["N", 0.8333, 0.1667, 0.4658], ["Ga", 0.0, 0.5, 0.429], ["Ga", 0.1667, 0.8333, 0.429], ["Ga", 0.0, 0.0, 0.429], ["Ga", 0.1667, 0.3333, 0.429], ["Ga", 0.3333, 0.6667, 0.429], ["Ga", 0.3333, 0.1667, 0.429], ["Ga", 0.5, 0.5, 0.429], ["Ga", 0.6667, 0.8333, 0.429], ["Ga", 0.5, 0.0, 0.429], ["Ga", 0.6667, 0.3333, 0.429], ["Ga", 0.8333, 0.6667, 0.429], ["Ga", 0.8333, 0.1667, 0.429], ["N", 0.1667, 0.6667, 0.417], ["N", 0.3333, 1.0, 0.417], ["N", 0.1667, 0.1667, 0.417], ["N", 0.3333, 0.5, 0.417], ["N", 0.5, 0.8333, 0.417], ["N", 0.5, 0.3333, 0.417], ["N", 0.6667, 0.6667, 0.417], ["N", 0.8333, 1.0, 0.417], ["N", 0.6667, 0.1667, 0.417], ["N", 0.8333, 0.5, 0.417], ["N", 0.0, 0.8333, 0.417], ["N", 1.0, 0.3333, 0.417], ["Ga", 0.1667, 0.6667, 0.3803], ["Ga", 0.3333, 1.0, 0.3803], ["Ga", 0.1667, 0.1667, 0.3803], ["Ga", 0.3333, 0.5, 0.3803], ["Ga", 0.5, 0.8333, 0.3803], ["Ga", 0.5, 0.3333, 0.3803], ["Ga", 0.6667, 0.6667, 0.3803], ["Ga", 0.8333, 1.0, 0.3803], ["Ga", 0.6667, 0.1667, 0.3803], ["Ga", 0.8333, 0.5, 0.3803], ["Ga", 0.0, 0.8333, 0.3803], ["Ga", 1.0, 0.3333, 0.3803], ["N", 0.0, 0.5, 0.3683], ["N", 0.1667, 0.8333, 0.3683], ["N", 0.0, 0.0, 0.3683], ["N", 0.1667, 0.3333, 0.3683], ["N", 0.3333, 0.6667, 0.3683], ["N", 0.3333, 0.1667, 0.3683], ["N", 0.5, 0.5, 0.3683], ["N", 0.6667, 0.8333, 0.3683], ["N", 0.5, 0.0, 0.3683], ["N", 0.6667, 0.3333, 0.3683], ["N", 0.8333, 0.6667, 0.3683], ["N", 0.8333, 0.1667, 0.3683], ["Ga", 0.0, 0.5, 0.3316], ["Ga", 0.1667, 0.8333, 0.3316], ["Ga", 0.0, 0.0, 0.3316], ["Ga", 0.1667, 0.3333, 0.3316], ["Ga", 0.3333, 0.6667, 0.3316], ["Ga", 0.3333, 0.1667, 0.3316], ["Ga", 0.5, 0.5, 0.3316], ["Ga", 0.6667, 0.8333, 0.3316], ["Ga", 0.5, 0.0, 0.3316], ["Ga", 0.6667, 0.3333, 0.3316], ["Ga", 0.8333, 0.6667, 0.3316], ["Ga", 0.8333, 0.1667, 0.3316], ["N", 0.1667, 0.6667, 0.3196], ["N", 0.3333, 1.0, 0.3196], ["N", 0.1667, 0.1667, 0.3196], ["N", 0.3333, 0.5, 0.3196], ["N", 0.5, 0.8333, 0.3196], ["N", 0.5, 0.3333, 0.3196], ["N", 0.6667, 0.6667, 0.3196], ["N", 0.8333, 1.0, 0.3196], ["N", 0.6667, 0.1667, 0.3196], ["N", 0.8333, 0.5, 0.3196], ["N", 0.0, 0.8333, 0.3196], ["N", 1.0, 0.3333, 0.3196], ["H", 0.3333, 1.0, 0.3004], ["H", 0.1667, 0.1667, 0.3004], ["H", 0.3333, 0.5, 0.3004], ["H", 0.5, 0.8333, 0.3004], ["H", 0.6667, 0.6667, 0.3004], ["H", 0.6667, 0.1667, 0.3004], ["H", 0.8333, 0.5, 0.3004], ["H", 0.0, 0.8333, 0.3004], ["H", 1.0, 0.3333, 0.3004], ["Ga", 0.0242, 0.5008, 0.002], ["Ga", 0.1658, 0.8295, 0.9998], ["Ga", 0.99, 0.998, 0.998], ["Ga", 0.1724, 0.3597, 0.0024], ["Ga", 0.3173, 0.6486, 0.0029], ["Ga", 0.3287, 0.1663, 0.0069], ["Ga", 0.4999, 0.4891, 0.9976], ["Ga", 0.6475, 0.8139, 0.9982], ["Ga", 0.4999, 0.9983, 0.9972], ["Ga", 0.6729, 0.3334, 0.0068], ["Ga", 0.8381, 0.667, 0.9961], ["Ga", 0.842, 0.1756, 0.9986], ["N", 0.1668, 0.6729, 0.0155], ["N", 0.3337, 0.0002, 0.0108], ["N", 0.1629, 0.1742, 0.0092], ["N", 0.3481, 0.501, 0.0142], ["N", 0.4884, 0.8273, 0.0107], ["N", 0.5026, 0.3288, 0.0132], ["N", 0.6678, 0.6577, 0.01], ["N", 0.8207, 0.9936, 0.0097], ["N", 0.6672, 0.1621, 0.0108], ["N", 0.8444, 0.5009, 0.0094], ["N", 0.9998, 0.8361, 0.0101], ["N", 0.9984, 0.329, 0.0152], ["Ga", 0.167, 0.6679, 0.0508], ["Ga", 0.3336, 0.9973, 0.0491], ["Ga", 0.1632, 0.167, 0.0492], ["Ga", 0.336, 0.5005, 0.0502], ["Ga", 0.499, 0.8326, 0.0483], ["Ga", 0.5005, 0.3352, 0.0506], ["Ga", 0.6671, 0.6658, 0.0477], ["Ga", 0.8308, 0.9987, 0.0476], ["Ga", 0.6669, 0.1635, 0.0491], ["Ga", 0.8375, 0.5035, 0.049], ["Ga", 0.9997, 0.8335, 0.0479], ["Ga", 0.9987, 0.3322, 0.0507], ["N", 0.0, 0.5, 0.0607], ["N", 0.1667, 0.8333, 0.0607], ["N", 0.0, 0.0, 0.0607], ["N", 0.1667, 0.3333, 0.0607], ["N", 0.3333, 0.6667, 0.0607], ["N", 0.3333, 0.1667, 0.0607], ["N", 0.5, 0.5, 0.0607], ["N", 0.6667, 0.8333, 0.0607], ["N", 0.5, 0.0, 0.0607], ["N", 0.6667, 0.3333, 0.0607], ["N", 0.8333, 0.6667, 0.0607], ["N", 0.8333, 0.1667, 0.0607], ["Ga", 0.0, 0.5, 0.0975], ["Ga", 0.1667, 0.8333, 0.0975], ["Ga", 0.0, 0.0, 0.0975], ["Ga", 0.1667, 0.3333, 0.0975], ["Ga", 0.3333, 0.6667, 0.0975], ["Ga", 0.3333, 0.1667, 0.0975], ["Ga", 0.5, 0.5, 0.0975], ["Ga", 0.6667, 0.8333, 0.0975], ["Ga", 0.5, 0.0, 0.0975], ["Ga", 0.6667, 0.3333, 0.0975], ["Ga", 0.8333, 0.6667, 0.0975], ["Ga", 0.8333, 0.1667, 0.0975], ["N", 0.1667, 0.6667, 0.1095], ["N", 0.3333, 1.0, 0.1095], ["N", 0.1667, 0.1667, 0.1095], ["N", 0.3333, 0.5, 0.1095], ["N", 0.5, 0.8333, 0.1095], ["N", 0.5, 0.3333, 0.1095], ["N", 0.6667, 0.6667, 0.1095], ["N", 0.8333, 1.0, 0.1095], ["N", 0.6667, 0.1667, 0.1095], ["N", 0.8333, 0.5, 0.1095], ["N", 0.0, 0.8333, 0.1095], ["N", 1.0, 0.3333, 0.1095], ["Ga", 0.1667, 0.6667, 0.1462], ["Ga", 0.3333, 1.0, 0.1462], ["Ga", 0.1667, 0.1667, 0.1462], ["Ga", 0.3333, 0.5, 0.1462], ["Ga", 0.5, 0.8333, 0.1462], ["Ga", 0.5, 0.3333, 0.1462], ["Ga", 0.6667, 0.6667, 0.1462], ["Ga", 0.8333, 1.0, 0.1462], ["Ga", 0.6667, 0.1667, 0.1462], ["Ga", 0.8333, 0.5, 0.1462], ["Ga", 0.0, 0.8333, 0.1462], ["Ga", 1.0, 0.3333, 0.1462], ["N", 0.0, 0.5, 0.1582], ["N", 0.1667, 0.8333, 0.1582], ["N", 0.0, 0.0, 0.1582], ["N", 0.1667, 0.3333, 0.1582], ["N", 0.3333, 0.6667, 0.1582], ["N", 0.3333, 0.1667, 0.1582], ["N", 0.5, 0.5, 0.1582], ["N", 0.6667, 0.8333, 0.1582], ["N", 0.5, 0.0, 0.1582], ["N", 0.6667, 0.3333, 0.1582], ["N", 0.8333, 0.6667, 0.1582], ["N", 0.8333, 0.1667, 0.1582], ["Ga", 0.0, 0.5, 0.195], ["Ga", 0.1667, 0.8333, 0.195], ["Ga", 0.0, 0.0, 0.195], ["Ga", 0.1667, 0.3333, 0.195], ["Ga", 0.3333, 0.6667, 0.195], ["Ga", 0.3333, 0.1667, 0.195], ["Ga", 0.5, 0.5, 0.195], ["Ga", 0.6667, 0.8333, 0.195], ["Ga", 0.5, 0.0, 0.195], ["Ga", 0.6667, 0.3333, 0.195], ["Ga", 0.8333, 0.6667, 0.195], ["Ga", 0.8333, 0.1667, 0.195], ["N", 0.1667, 0.6667, 0.207], ["N", 0.3333, 1.0, 0.207], ["N", 0.1667, 0.1667, 0.207], ["N", 0.3333, 0.5, 0.207], ["N", 0.5, 0.8333, 0.207], ["N", 0.5, 0.3333, 0.207], ["N", 0.6667, 0.6667, 0.207], ["N", 0.8333, 1.0, 0.207], ["N", 0.6667, 0.1667, 0.207], ["N", 0.8333, 0.5, 0.207], ["N", 0.0, 0.8333, 0.207], ["N", 1.0, 0.3333, 0.207], ["H", 0.3333, 1.0, 0.2261], ["H", 0.1667, 0.1667, 0.2261], ["H", 0.3333, 0.5, 0.2261], ["H", 0.5, 0.8333, 0.2261], ["H", 0.6667, 0.6667, 0.2261], ["H", 0.6667, 0.1667, 0.2261], ["H", 0.8333, 0.5, 0.2261], ["H", 0.0, 0.8333, 0.2261], ["H", 1.0, 0.3333, 0.2261], ["O", 0.9787, 0.08, 0.8306], ["O", 0.4761, 0.1677, 0.8998], ["La", 0.2953, 0.8815, 0.7561], ["La", 0.86, 0.3138, 0.6854], ["O", 0.2257, 0.6293, 0.6315], ["La", 0.2351, 0.8495, 0.882], ["Sr", 0.026, 0.617, 0.8058], ["O", 0.3244, 0.9508, 0.7972], ["O", 0.0424, 0.0911, 0.683], ["O", 0.4551, 0.8693, 0.8671], ["N", 0.0234, 0.3691, 0.8067], ["Sr", 0.9192, 0.0291, 0.722], ["O", 0.848, 0.5383, 0.7687], ["O", 0.4818, 0.8334, 0.7485], ["O", 0.063, 0.379, 0.6639], ["O", 0.7032, 0.3766, 0.8239], ["N", 0.2698, 0.3568, 0.5668], ["N", 0.2982, 0.7903, 0.5548], ["O", 0.5017, 0.0016, 0.9617], ["La", 0.9144, 0.7897, 0.7582], ["O", 0.0772, 0.9493, 0.8889], ["N", 0.1817, 0.6708, 0.9161], ["O", 0.2429, 0.1437, 0.9354], ["O", 0.2431, 0.2155, 0.7949], ["O", 0.4958, 0.465, 0.7576], ["La", 0.8786, 0.0526, 0.6495], ["O", 0.8479, 0.6566, 0.9612], ["La", 0.8101, 0.2343, 0.8278], ["La", 0.9054, 0.0292, 0.8744], ["Sr", 0.8797, 0.6886, 0.8768], ["Sr", 0.7764, 0.8607, 0.8141], ["O", 0.4327, 0.9811, 0.6915], ["Sr", 0.0813, 0.4276, 0.8861], ["La", 0.5596, 0.8726, 0.7024], ["Sr", 0.6685, 0.4078, 0.6369], ["Sr", 0.5375, 0.0422, 0.6445], ["O", 0.8903, 0.5587, 0.6205], ["Sr", 0.5593, 0.2075, 0.7119], ["La", 0.6134, 0.0586, 0.8909], ["Sr", 0.7696, 0.7167, 0.5899], ["O", 0.5628, 0.5561, 0.613], ["O", 0.7705, 0.8094, 0.8581], ["Sr", 0.268, 0.3936, 0.8286], ["Sr", 0.2006, 0.3351, 0.6944], ["O", 0.6531, 0.0072, 0.8107], ["La", 0.3415, 0.7531, 0.9489], ["La", 0.474, 0.3623, 0.5828], ["O", 0.783, 0.7495, 0.7205], ["N", 0.4837, 0.168, 0.5531], ["La", 0.2657, 0.2101, 0.8905], ["Sr", 0.0639, 0.8918, 0.938], ["La", 0.1789, 0.008, 0.8203], ["Sr", 0.3874, 0.6086, 0.7701], ["Sr", 0.7033, 0.0118, 0.5867], ["Sr", 0.0104, 0.4619, 0.7493], ["Sr", 0.6381, 0.6094, 0.9392], ["Sr", 0.4685, 0.2017, 0.9448], ["La", 0.4214, 0.8477, 0.8228], ["Sr", 0.3849, 0.6677, 0.5824], ["Sr", 0.4902, 0.6913, 0.6407], ["N", 0.1761, 0.5117, 0.9761], ["La", 0.6296, 0.3929, 0.7818], ["O", 0.0674, 0.2313, 0.9089], ["O", 0.8675, 0.9712, 0.6098], ["O", 0.4856, 0.1992, 0.6143], ["Sr", 0.5778, 0.3411, 0.8633], ["N", 0.6636, 0.515, 0.554], ["O", 0.476, 0.4222, 0.965], ["O", 0.1728, 0.7855, 0.8425], ["N", 0.0134, 0.5197, 0.7053], ["Sr", 0.5353, 0.6775, 0.8741], ["O", 0.1429, 0.9467, 0.5922], ["La", 0.1957, 0.6318, 0.6758], ["O", 0.1164, 0.277, 0.7435], ["O", 0.6389, 0.8039, 0.5629], ["Sr", 0.9747, 0.539, 0.9465], ["O", 0.33, 0.1873, 0.8507], ["O", 0.8452, 0.9677, 0.7687], ["O", 0.4769, 0.8851, 0.6087], ["O", 0.3718, 0.2673, 0.7088], ["O", 0.4056, 0.6135, 0.69], ["O", 0.1744, 0.7975, 0.9657], ["O", 0.1895, 0.6613, 0.7708], ["O", 0.8883, 0.2293, 0.9651], ["Sr", 0.5586, 0.5318, 0.7124], ["Sr", 0.6643, 0.0449, 0.764], ["La", 0.0244, 0.1838, 0.7863], ["Sr", 0.0656, 0.1102, 0.5803], ["N", 0.6602, 0.9074, 0.6636], ["O", 0.1097, 0.7869, 0.6689], ["O", 0.9733, 0.8184, 0.8016], ["O", 0.7058, 0.9254, 0.9057], ["N", 0.0501, 0.6455, 0.9039], ["Sr", 0.8973, 0.6559, 0.6921], ["La", 0.3623, 0.9931, 0.5849], ["La", 0.1186, 0.2476, 0.9491], ["O", 0.7024, 0.415, 0.6844], ["O", 0.891, 0.1676, 0.5622], ["O", 0.5312, 0.191, 0.7576], ["O", 0.4371, 0.6483, 0.816], ["N", 0.1363, 0.9578, 0.7398], ["N", 0.8186, 0.2059, 0.8716], ["La", 0.297, 0.2134, 0.7504], ["O", 0.785, 0.2241, 0.6425], ["Sr", 0.2093, 0.0054, 0.6911], ["O", 0.7464, 0.1187, 0.7184], ["Sr", 0.0014, 0.4171, 0.621], ["Sr", 0.7507, 0.9958, 0.9483], ["Sr", 0.099, 0.7671, 0.6237], ["O", 0.5898, 0.7699, 0.9644], ["O", 0.2972, 0.4319, 0.873], ["O", 0.978, 0.0135, 0.9632], ["O", 0.646, 0.5455, 0.8933]]}, "structure_after_r2scan": {"lattice_angstrom": [[9.567, 5.524, 0.0], [-9.567, 5.524, 0.0], [0.0, 0.0, 53.288]], "sites_fractional": [["Ga", 0.9988, 0.4936, 0.5191], ["Ga", 0.1809, 0.8219, 0.5288], ["Ga", 0.0015, 0.9925, 0.5203], ["Ga", 0.1913, 0.3448, 0.5331], ["Ga", 0.3359, 0.6895, 0.5282], ["Ga", 0.3452, 0.1638, 0.5266], ["Ga", 0.5165, 0.5084, 0.5269], ["Ga", 0.6653, 0.8342, 0.527], ["Ga", 0.495, 0.0182, 0.528], ["Ga", 0.6414, 0.3308, 0.5322], ["Ga", 0.8069, 0.6403, 0.5281], ["Ga", 0.8429, 0.1728, 0.5293], ["N", 0.1628, 0.6594, 0.512], ["N", 0.3233, 0.9918, 0.5126], ["N", 0.1713, 0.1648, 0.5168], ["N", 0.3454, 0.5166, 0.5175], ["N", 0.506, 0.8487, 0.5152], ["N", 0.4927, 0.3353, 0.5126], ["N", 0.6706, 0.6762, 0.5124], ["N", 0.8373, 0.0022, 0.515], ["N", 0.6754, 0.175, 0.5166], ["N", 0.829, 0.4895, 0.5149], ["N", 0.9971, 0.8183, 0.5194], ["N", 0.0143, 0.3329, 0.5161], ["Ga", 0.1682, 0.6674, 0.4764], ["Ga", 0.3329, 0.9993, 0.4772], ["Ga", 0.1706, 0.1697, 0.4785], ["Ga", 0.3357, 0.5033, 0.4798], ["Ga", 0.5009, 0.836, 0.4787], ["Ga", 0.5001, 0.334, 0.4774], ["Ga", 0.6662, 0.6677, 0.4771], ["Ga", 0.8309, 1.0, 0.4779], ["Ga", 0.6676, 0.1683, 0.4796], ["Ga", 0.83, 0.4976, 0.4779], ["Ga", 0.9998, 0.8282, 0.4785], ["Ga", 0.0021, 0.3303, 0.4783], ["N", 0.0, 0.5, 0.4658], ["N", 0.1667, 0.8333, 0.4658], ["N", 0.0, 0.0, 0.4658], ["N", 0.1667, 0.3333, 0.4658], ["N", 0.3333, 0.6667, 0.4658], ["N", 0.3333, 0.1667, 0.4658], ["N", 0.5, 0.5, 0.4658], ["N", 0.6667, 0.8333, 0.4658], ["N", 0.5, 0.0, 0.4658], ["N", 0.6667, 0.3333, 0.4658], ["N", 0.8333, 0.6667, 0.4658], ["N", 0.8333, 0.1667, 0.4658], ["Ga", 0.0, 0.5, 0.429], ["Ga", 0.1667, 0.8333, 0.429], ["Ga", 0.0, 0.0, 0.429], ["Ga", 0.1667, 0.3333, 0.429], ["Ga", 0.3333, 0.6667, 0.429], ["Ga", 0.3333, 0.1667, 0.429], ["Ga", 0.5, 0.5, 0.429], ["Ga", 0.6667, 0.8333, 0.429], ["Ga", 0.5, 0.0, 0.429], ["Ga", 0.6667, 0.3333, 0.429], ["Ga", 0.8333, 0.6667, 0.429], ["Ga", 0.8333, 0.1667, 0.429], ["N", 0.1667, 0.6667, 0.417], ["N", 0.3333, 1.0, 0.417], ["N", 0.1667, 0.1667, 0.417], ["N", 0.3333, 0.5, 0.417], ["N", 0.5, 0.8333, 0.417], ["N", 0.5, 0.3333, 0.417], ["N", 0.6667, 0.6667, 0.417], ["N", 0.8333, 1.0, 0.417], ["N", 0.6667, 0.1667, 0.417], ["N", 0.8333, 0.5, 0.417], ["N", 0.0, 0.8333, 0.417], ["N", 1.0, 0.3333, 0.417], ["Ga", 0.1667, 0.6667, 0.3803], ["Ga", 0.3333, 1.0, 0.3803], ["Ga", 0.1667, 0.1667, 0.3803], ["Ga", 0.3333, 0.5, 0.3803], ["Ga", 0.5, 0.8333, 0.3803], ["Ga", 0.5, 0.3333, 0.3803], ["Ga", 0.6667, 0.6667, 0.3803], ["Ga", 0.8333, 1.0, 0.3803], ["Ga", 0.6667, 0.1667, 0.3803], ["Ga", 0.8333, 0.5, 0.3803], ["Ga", 0.0, 0.8333, 0.3803], ["Ga", 1.0, 0.3333, 0.3803], ["N", 0.0, 0.5, 0.3683], ["N", 0.1667, 0.8333, 0.3683], ["N", 0.0, 0.0, 0.3683], ["N", 0.1667, 0.3333, 0.3683], ["N", 0.3333, 0.6667, 0.3683], ["N", 0.3333, 0.1667, 0.3683], ["N", 0.5, 0.5, 0.3683], ["N", 0.6667, 0.8333, 0.3683], ["N", 0.5, 0.0, 0.3683], ["N", 0.6667, 0.3333, 0.3683], ["N", 0.8333, 0.6667, 0.3683], ["N", 0.8333, 0.1667, 0.3683], ["Ga", 0.0, 0.5, 0.3316], ["Ga", 0.1667, 0.8333, 0.3316], ["Ga", 0.0, 0.0, 0.3316], ["Ga", 0.1667, 0.3333, 0.3316], ["Ga", 0.3333, 0.6667, 0.3316], ["Ga", 0.3333, 0.1667, 0.3316], ["Ga", 0.5, 0.5, 0.3316], ["Ga", 0.6667, 0.8333, 0.3316], ["Ga", 0.5, 0.0, 0.3316], ["Ga", 0.6667, 0.3333, 0.3316], ["Ga", 0.8333, 0.6667, 0.3316], ["Ga", 0.8333, 0.1667, 0.3316], ["N", 0.1667, 0.6667, 0.3196], ["N", 0.3333, 1.0, 0.3196], ["N", 0.1667, 0.1667, 0.3196], ["N", 0.3333, 0.5, 0.3196], ["N", 0.5, 0.8333, 0.3196], ["N", 0.5, 0.3333, 0.3196], ["N", 0.6667, 0.6667, 0.3196], ["N", 0.8333, 1.0, 0.3196], ["N", 0.6667, 0.1667, 0.3196], ["N", 0.8333, 0.5, 0.3196], ["N", 0.0, 0.8333, 0.3196], ["N", 1.0, 0.3333, 0.3196], ["H", 0.3333, 1.0, 0.3004], ["H", 0.1667, 0.1667, 0.3004], ["H", 0.3333, 0.5, 0.3004], ["H", 0.5, 0.8333, 0.3004], ["H", 0.6667, 0.6667, 0.3004], ["H", 0.6667, 0.1667, 0.3004], ["H", 0.8333, 0.5, 0.3004], ["H", 0.0, 0.8333, 0.3004], ["H", 1.0, 0.3333, 0.3004], ["Ga", 0.021, 0.5033, 0.0019], ["Ga", 0.1666, 0.8331, 0.0008], ["Ga", 0.9876, 0.9982, 0.9975], ["Ga", 0.1699, 0.3599, 0.0016], ["Ga", 0.3159, 0.6488, 0.0024], ["Ga", 0.3312, 0.1715, 0.0074], ["Ga", 0.4918, 0.4835, 0.9977], ["Ga", 0.6471, 0.812, 0.9978], ["Ga", 0.5032, 0.0025, 0.9976], ["Ga", 0.6769, 0.3362, 0.9922], ["Ga", 0.8384, 0.6641, 0.9968], ["Ga", 0.8396, 0.177, 0.9989], ["N", 0.1685, 0.6751, 0.0154], ["N", 0.3346, 0.0034, 0.0113], ["N", 0.1604, 0.1736, 0.0092], ["N", 0.3435, 0.501, 0.0144], ["N", 0.4883, 0.8265, 0.0105], ["N", 0.5045, 0.3305, 0.0125], ["N", 0.6647, 0.655, 0.0097], ["N", 0.8191, 0.9926, 0.0097], ["N", 0.6681, 0.1658, 0.0106], ["N", 0.8454, 0.5018, 0.01], ["N", 0.9994, 0.8383, 0.0106], ["N", 0.9982, 0.3308, 0.015], ["Ga", 0.1663, 0.6672, 0.0505], ["Ga", 0.3343, 0.9982, 0.049], ["Ga", 0.1628, 0.1673, 0.0487], ["Ga", 0.3359, 0.5004, 0.0499], ["Ga", 0.4989, 0.8331, 0.0478], ["Ga", 0.5044, 0.3363, 0.0488], ["Ga", 0.6667, 0.6648, 0.0472], ["Ga", 0.8299, 0.9991, 0.0472], ["Ga", 0.6671, 0.1678, 0.0472], ["Ga", 0.8344, 0.4998, 0.0471], ["Ga", 0.9987, 0.833, 0.0477], ["Ga", 0.9984, 0.3325, 0.0503], ["N", 0.0, 0.5, 0.0607], ["N", 0.1667, 0.8333, 0.0607], ["N", 0.0, 0.0, 0.0607], ["N", 0.1667, 0.3333, 0.0607], ["N", 0.3333, 0.6667, 0.0607], ["N", 0.3333, 0.1667, 0.0607], ["N", 0.5, 0.5, 0.0607], ["N", 0.6667, 0.8333, 0.0607], ["N", 0.5, 0.0, 0.0607], ["N", 0.6667, 0.3333, 0.0607], ["N", 0.8333, 0.6667, 0.0607], ["N", 0.8333, 0.1667, 0.0607], ["Ga", 0.0, 0.5, 0.0975], ["Ga", 0.1667, 0.8333, 0.0975], ["Ga", 0.0, 0.0, 0.0975], ["Ga", 0.1667, 0.3333, 0.0975], ["Ga", 0.3333, 0.6667, 0.0975], ["Ga", 0.3333, 0.1667, 0.0975], ["Ga", 0.5, 0.5, 0.0975], ["Ga", 0.6667, 0.8333, 0.0975], ["Ga", 0.5, 0.0, 0.0975], ["Ga", 0.6667, 0.3333, 0.0975], ["Ga", 0.8333, 0.6667, 0.0975], ["Ga", 0.8333, 0.1667, 0.0975], ["N", 0.1667, 0.6667, 0.1095], ["N", 0.3333, 1.0, 0.1095], ["N", 0.1667, 0.1667, 0.1095], ["N", 0.3333, 0.5, 0.1095], ["N", 0.5, 0.8333, 0.1095], ["N", 0.5, 0.3333, 0.1095], ["N", 0.6667, 0.6667, 0.1095], ["N", 0.8333, 1.0, 0.1095], ["N", 0.6667, 0.1667, 0.1095], ["N", 0.8333, 0.5, 0.1095], ["N", 0.0, 0.8333, 0.1095], ["N", 1.0, 0.3333, 0.1095], ["Ga", 0.1667, 0.6667, 0.1462], ["Ga", 0.3333, 1.0, 0.1462], ["Ga", 0.1667, 0.1667, 0.1462], ["Ga", 0.3333, 0.5, 0.1462], ["Ga", 0.5, 0.8333, 0.1462], ["Ga", 0.5, 0.3333, 0.1462], ["Ga", 0.6667, 0.6667, 0.1462], ["Ga", 0.8333, 1.0, 0.1462], ["Ga", 0.6667, 0.1667, 0.1462], ["Ga", 0.8333, 0.5, 0.1462], ["Ga", 0.0, 0.8333, 0.1462], ["Ga", 1.0, 0.3333, 0.1462], ["N", 0.0, 0.5, 0.1582], ["N", 0.1667, 0.8333, 0.1582], ["N", 0.0, 0.0, 0.1582], ["N", 0.1667, 0.3333, 0.1582], ["N", 0.3333, 0.6667, 0.1582], ["N", 0.3333, 0.1667, 0.1582], ["N", 0.5, 0.5, 0.1582], ["N", 0.6667, 0.8333, 0.1582], ["N", 0.5, 0.0, 0.1582], ["N", 0.6667, 0.3333, 0.1582], ["N", 0.8333, 0.6667, 0.1582], ["N", 0.8333, 0.1667, 0.1582], ["Ga", 0.0, 0.5, 0.195], ["Ga", 0.1667, 0.8333, 0.195], ["Ga", 0.0, 0.0, 0.195], ["Ga", 0.1667, 0.3333, 0.195], ["Ga", 0.3333, 0.6667, 0.195], ["Ga", 0.3333, 0.1667, 0.195], ["Ga", 0.5, 0.5, 0.195], ["Ga", 0.6667, 0.8333, 0.195], ["Ga", 0.5, 0.0, 0.195], ["Ga", 0.6667, 0.3333, 0.195], ["Ga", 0.8333, 0.6667, 0.195], ["Ga", 0.8333, 0.1667, 0.195], ["N", 0.1667, 0.6667, 0.207], ["N", 0.3333, 1.0, 0.207], ["N", 0.1667, 0.1667, 0.207], ["N", 0.3333, 0.5, 0.207], ["N", 0.5, 0.8333, 0.207], ["N", 0.5, 0.3333, 0.207], ["N", 0.6667, 0.6667, 0.207], ["N", 0.8333, 1.0, 0.207], ["N", 0.6667, 0.1667, 0.207], ["N", 0.8333, 0.5, 0.207], ["N", 0.0, 0.8333, 0.207], ["N", 1.0, 0.3333, 0.207], ["H", 0.3333, 1.0, 0.2261], ["H", 0.1667, 0.1667, 0.2261], ["H", 0.3333, 0.5, 0.2261], ["H", 0.5, 0.8333, 0.2261], ["H", 0.6667, 0.6667, 0.2261], ["H", 0.6667, 0.1667, 0.2261], ["H", 0.8333, 0.5, 0.2261], ["H", 0.0, 0.8333, 0.2261], ["H", 1.0, 0.3333, 0.2261], ["O", 0.9703, 0.1163, 0.8294], ["O", 0.4929, 0.2229, 0.9027], ["La", 0.3205, 0.931, 0.7641], ["La", 0.8411, 0.3147, 0.6833], ["O", 0.15, 0.6329, 0.6227], ["La", 0.2246, 0.8568, 0.8804], ["Sr", 0.026, 0.6466, 0.8065], ["O", 0.3049, 0.9688, 0.8063], ["O", 0.0496, 0.1126, 0.6851], ["O", 0.4516, 0.9003, 0.8677], ["N", 0.9183, 0.3564, 0.793], ["Sr", 0.8731, 0.024, 0.7171], ["O", 0.8846, 0.6002, 0.7607], ["O", 0.4912, 0.8776, 0.7456], ["O", 0.0268, 0.3569, 0.6554], ["O", 0.7005, 0.438, 0.8233], ["N", 0.2508, 0.3441, 0.5665], ["N", 0.2941, 0.789, 0.5557], ["O", 0.4971, 0.9945, 0.9621], ["La", 0.9378, 0.8419, 0.7602], ["O", 0.0988, 0.9924, 0.8755], ["N", 0.1645, 0.6919, 0.9171], ["O", 0.2238, 0.1338, 0.9323], ["O", 0.2428, 0.252, 0.7979], ["O", 0.5205, 0.5027, 0.7585], ["La", 0.9142, 0.0945, 0.6499], ["O", 0.8547, 0.6659, 0.9619], ["La", 0.7593, 0.2509, 0.825], ["La", 0.9035, 0.0765, 0.8723], ["Sr", 0.8857, 0.7303, 0.8732], ["Sr", 0.7607, 0.8826, 0.8139], ["O", 0.4413, 0.0476, 0.687], ["Sr", 0.1048, 0.4759, 0.8831], ["La", 0.5365, 0.9178, 0.701], ["Sr", 0.6402, 0.4459, 0.6431], ["Sr", 0.5241, 0.082, 0.6431], ["O", 0.8372, 0.5878, 0.6184], ["Sr", 0.5577, 0.2518, 0.7133], ["La", 0.608, 0.0933, 0.892], ["Sr", 0.7555, 0.7104, 0.5896], ["O", 0.5336, 0.5713, 0.6126], ["O", 0.7711, 0.8504, 0.8579], ["Sr", 0.3646, 0.4392, 0.8291], ["Sr", 0.1816, 0.3525, 0.6991], ["O", 0.6274, 0.0203, 0.8089], ["La", 0.3302, 0.7544, 0.9483], ["La", 0.4569, 0.3706, 0.585], ["O", 0.799, 0.7792, 0.7217], ["N", 0.4764, 0.1573, 0.553], ["La", 0.2744, 0.2365, 0.8898], ["Sr", 0.0557, 0.8792, 0.9396], ["La", 0.17, 0.0527, 0.8249], ["Sr", 0.4278, 0.6626, 0.7695], ["Sr", 0.6766, 0.9954, 0.5849], ["Sr", 0.0425, 0.4998, 0.7505], ["Sr", 0.6341, 0.5955, 0.9413], ["Sr", 0.4498, 0.1968, 0.9472], ["La", 0.4081, 0.8472, 0.8243], ["Sr", 0.3227, 0.6502, 0.5928], ["Sr", 0.5759, 0.7782, 0.6412], ["N", 0.1714, 0.5134, 0.9758], ["La", 0.6738, 0.442, 0.7786], ["O", 0.0765, 0.2639, 0.9058], ["O", 0.8257, 0.9508, 0.6131], ["O", 0.4393, 0.1975, 0.6131], ["Sr", 0.6083, 0.3899, 0.8677], ["N", 0.6572, 0.5082, 0.553], ["O", 0.4368, 0.4154, 0.965], ["O", 0.1573, 0.7274, 0.8466], ["N", 0.0333, 0.5045, 0.7023], ["Sr", 0.5541, 0.7267, 0.8791], ["O", 0.1181, 0.9471, 0.5904], ["La", 0.1806, 0.6205, 0.6678], ["O", 0.1429, 0.3293, 0.7465], ["O", 0.6629, 0.8161, 0.5609], ["Sr", 0.9531, 0.5245, 0.9459], ["O", 0.3628, 0.2403, 0.8507], ["O", 0.8546, 0.0069, 0.7671], ["O", 0.4706, 0.8892, 0.6127], ["O", 0.3733, 0.3133, 0.7111], ["O", 0.4242, 0.6801, 0.6812], ["O", 0.1797, 0.8098, 0.9669], ["O", 0.2264, 0.6974, 0.778], ["O", 0.8935, 0.2255, 0.9653], ["Sr", 0.5721, 0.5749, 0.712], ["Sr", 0.6803, 0.0931, 0.7632], ["La", 0.0184, 0.2178, 0.787], ["Sr", 0.0408, 0.1135, 0.5818], ["N", 0.7193, 0.9973, 0.6687], ["O", 0.1036, 0.7871, 0.6717], ["O", 0.9727, 0.8458, 0.8046], ["O", 0.7053, 0.961, 0.9045], ["N", 0.0389, 0.6705, 0.9048], ["Sr", 0.9244, 0.6625, 0.7038], ["La", 0.3365, 0.9888, 0.5856], ["La", 0.1099, 0.2458, 0.9473], ["O", 0.7027, 0.468, 0.6895], ["O", 0.8711, 0.174, 0.5633], ["O", 0.5325, 0.2211, 0.7597], ["O", 0.4857, 0.6887, 0.8138], ["N", 0.1676, 0.988, 0.7428], ["N", 0.7978, 0.2365, 0.8693], ["La", 0.3113, 0.2585, 0.7535], ["O", 0.7378, 0.2929, 0.6434], ["Sr", 0.2053, 0.0189, 0.6945], ["O", 0.7289, 0.1499, 0.7184], ["Sr", 0.9269, 0.4266, 0.6157], ["Sr", 0.7381, 0.9972, 0.9484], ["Sr", 0.0509, 0.7863, 0.6272], ["O", 0.5941, 0.7684, 0.964], ["O", 0.3183, 0.4738, 0.8717], ["O", 0.9729, 0.0109, 0.9629], ["O", 0.6658, 0.5939, 0.8942]]}, "definitions": "The barrier for holes is the channel's valence edge less the insulator's, and that for electrons is the insulator's conduction edge less the channel's. By our own rule, the glass's valence edge passes over one filled level for every 20 anions, which in oxides usually puts it 0.2 to 0.7 eV under the highest, and with nitrogen can put it further. Its conduction edge passes over up to as many empty levels that are spread over fewer than ten atoms.", "run_times": ["r²SCAN and HSE06 on the channel's crystal (4 atoms): 11 s on 16 vCPUs (Intel Xeon).", "melt, quench and vibrations of the glass with PET-MAD, 6 runs (94 atoms): 2,348 to 2,632 s each on 4 vCPUs (AMD EPYC).", "r²SCAN relaxation of the glass in the DFT code, 6 runs (94 atoms): 159 to 2,312 s each on 16 vCPUs (AMD EPYC, Intel Xeon).", "levels of the glass in the DFT code, once with HSE06 and twice with dielectric-dependent PBE0, 6 runs (94 atoms): 285 to 1,768 s each on 16 vCPUs (AMD EPYC, Intel Xeon).", "melt and quench of the insulator on the channel with PET-MAD, 10 runs (281 atoms): 845 to 4,415 s each on 16 vCPUs (AMD EPYC, Intel Xeon).", "r²SCAN relaxation of the stack in the DFT code, 10 runs (371 atoms): 680 to 1,372 s each on 16 vCPUs (AMD EPYC, Intel Xeon)."]}